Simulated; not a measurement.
{"formula": "FeCO3", "space_group": "R-3c", "property": "the elastic constants, and the bulk, shear and Young's moduli", "method": {"name": "small strains, starting from the crystal as relaxed in MS2", "program": "VASP 6.6.1", "run_in": "MS2", "as_run": ["VASP strained the relaxed crystal, in MS2."], "by_quantity": ["bulk modulus: MS2, Hill's mean"], "in_general": "The cell is strained slightly along each independent direction, its atoms are relaxed, and the elastic constants are read from the stresses, in the ground state's own method and magnetic order. The moduli are Hill's means for a dense polycrystal at 0 K. They say how a perfect crystal gives at first, and nothing of when it yields or breaks. Our DFT code, VASP or ABINIT gives the forces and stresses, and our own scripts fit the constants to them. Outside our DFT code they also relax the atoms, and they correct VASP's stress for its cutoff."}, "notes": ["VASP strained the relaxed crystal, in MS2."], "structure": {"cell": {"a": 4.515, "c": 14.126}, "sites": [["Fe", "6b", 0, 0, 0], ["C", "6a", 0, 0, 0.25], ["O", "18e", 0.285, 0, 0.25]], "relaxed_in": "MS2", "starting_structure": "a measured one from the Crystallography Open Database"}, "values": {"bulk_modulus_in_GPa": 166, "shear_modulus_in_GPa": 114, "Young's_modulus_in_GPa": 278}, "notes_on_the_results": {"notes": ["Elastic constants in GPa (atoms relaxed under strains of about 1%, x along a and y in the plane of a and b): C₁₁ = 400, C₁₂ = 94.0, C₁₃ = 96.4, C₃₃ = 200, C₄₄ = 112, C₁₄ = 42.3.", "A polycrystal, by Hill's mean: bulk modulus 166 GPa, shear modulus 114 GPa, Young's modulus 278 GPa, Poisson's ratio 0.22."]}, "run_times": {"this_calculation": ["The learned potential PET-OMat, finite-difference Hessian to precondition DFT's relaxation, 4 runs (10 atoms): 10 s each on 4 vCPUs (AMD EPYC), summing to 40 s.", "VASP, MS2 relaxation in a fixed cell for the elastic constants, 4 runs (10 atoms, 245 k-points): from 8.0 min (4 steps) to 17 min (3 steps) on 16 vCPUs (AMD EPYC), summing to 50 min.", "Together these used 13 vCPU-hours."]}}